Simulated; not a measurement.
{"formula": "Ti2Pd2Au2InAl", "space_group": "P-4m2", "property": "relaxed structure and formation energy", "method": {"name": "r²SCAN", "program": "our DFT code", "known_error": "On alloys and other crystals with few anions or none in our tests, it missed measured formation enthalpies by 0.05 eV per atom and volumes by 1.5% on average. Its competing phases and elements may have used any of our builds. Put on one zero, their energies agreed within 0.13 meV per atom in nine of ten, but about one magnetic run in fifty ended in another state."}, "notes": ["A learned potential took the relaxation's first steps, and DFT finished it. No distortion of lower symmetry was looked for, except any that an order of spins or orbitals brings, so the crystal may be unstable against one.", "The values with spin–orbit coupling rest on a further run, with no atom moved and the spins started along c. All the others leave it out. In our tests on six compounds, our DFT code and VASP differed by 0.01 eV per atom on average in the coupling's effect on the formation energy.", "The hull is built from a list of measured and predicted phases of these elements, in the same method. Most of those were relaxed by a learned potential and then loosely by DFT, which in a few left the potential's cell as it was.", "In our tests the cohesive energies of 22 transition metals missed by 0.4 eV per atom on average, and a compound carries its elements' errors in proportion.", "The states at the Fermi level are averaged over about 0.1 eV.", "A label such as Ti1 counts that element's sites, in the structure's order.", "Our list of phases has no other structure of this formula, so none was compared."], "caution": "Some of these results are doubtful; see the notes after them.", "structure": {"cell": {"a": 4.42, "c": 6.733}, "sites": [["Ti", "1a", 0, 0, 0], ["Ti", "1c", 0.5, 0.5, 0.5], ["Pd", "2g", 0, 0.5, 0.2775], ["Au", "2g", 0, 0.5, 0.7353], ["In", "1b", 0.5, 0.5, 0], ["Al", "1d", 0, 0, 0.5]], "relaxed_in": "r²SCAN", "before_relaxation": {"source": "a calculated one from the Open Quantum Materials Database", "space_group": "P-4m2", "cell": {"a": 4.53, "c": 6.528}, "sites": [["Ti", "1a", 0, 0, 0], ["Ti", "1c", 0.5, 0.5, 0.5], ["Pd", "2g", 0, 0.5, 0.2704], ["Au", "2g", 0, 0.5, 0.7342], ["In", "1b", 0.5, 0.5, 0], ["Al", "1d", 0, 0, 0.5]]}}, "values": {"formation_energy_eV_per_atom": -0.565, "energy_above_hull_meV_per_atom": 60, "cohesive_energy_eV_per_atom": 4.37, "band_gap_eV": 0.0, "states_at_fermi_level_per_eV_per_atom": 0.52, "unenhanced_sommerfeld_coefficient_mJ_per_K2_per_mol_of_atoms": 1.23, "density_g_per_cm3": 10.66, "volume_Å3_per_atom": 16.44, "magnetic_order": "ferromagnetic", "kind_of_order_is_decided_in_this_method": false, "net_moment_μB_per_formula_unit": 0.54, "formation_energy_with_spin_orbit_eV_per_atom": -0.582, "band_gap_with_spin_orbit_eV": 0.0, "dimensions_of_bonding": 3, "is_polar": false, "nearest_neighbours_Å": {"Pd–Al": 2.67, "Ti–Pd": 2.67, "Ti–Au": 2.72, "Au–In": 2.84}, "neighbours": {"Ti1": "4 Au at 2.84 Å, 4 Pd at 2.89 Å and 4 In at 3.13 Å", "Ti2": "4 Pd at 2.67 Å, 4 Au at 2.72 Å and 4 Al at 3.13 Å", "Pd": "4 Ti (2 at 2.67 and 2 at 2.89 Å), 2 Al at 2.67 Å, 2 In at 2.89 Å and 5 Au (1 at 3.08 and 4 at 3.13 Å)", "Au": "4 Ti (2 at 2.72 and 2 at 2.84 Å), 2 Al at 2.72 Å, 2 In at 2.84 Å and 5 Pd (1 at 3.08 and 4 at 3.13 Å)", "In": "4 Au at 2.84 Å, 4 Pd at 2.89 Å and 4 Ti at 3.13 Å", "Al": "4 Pd at 2.67 Å, 4 Au at 2.72 Å and 4 Ti at 3.13 Å"}, "lowest_mixture_of_other_formulas": [{"formula": "TiAu", "space_group": "Pmma", "share_of_atoms": 0.417, "formation_energy_eV_per_atom": -0.478, "structure_is_from": "the Materials Project"}, {"formula": "PdAl", "space_group": "P2_13", "share_of_atoms": 0.25, "formation_energy_eV_per_atom": -0.926, "structure_is_from": "the Materials Project"}, {"formula": "Pd2In3", "space_group": "P-3m1", "share_of_atoms": 0.208, "formation_energy_eV_per_atom": -0.556, "structure_is_from": "the Materials Project"}, {"formula": "TiPdAu", "space_group": "I4mm", "share_of_atoms": 0.125, "formation_energy_eV_per_atom": -0.63, "structure_is_from": "Alexandria"}], "energy_above_that_mixture_meV_per_atom": 60}, "notes_on_the_results": {"notes": ["The formation energy is relative to ω-Ti (lower in r²SCAN than its usual form), fcc Pd (ferromagnetic in r²SCAN, unlike the real metal; the moments lower that metal by about 10 meV per Pd atom), fcc Au, tetragonal In and fcc Al.", "The magnetic order is undecided, since the lowest states are too close to rank with confidence. DFT often gives a metal weak moments that the real one lacks, so this one's may not be real.", "Its states at the Fermi level have no value with spin–orbit coupling, since the ground state and the further runs with it and without it don't all have the same net moment, which may or may not be the coupling's doing."]}, "run_times": {"relaxation_and_ground_state": ["The learned potential PET-MAD, first guess at the structure, which DFT may not use (8 atoms): 11 s on 4 vCPUs (AMD EPYC).", "Our DFT code, r²SCAN single point, 5 runs: from 9 s (8 atoms, 256 k-points, light settings) to 54 s (16 atoms, 128 k-points, spin-polarised, light settings) on 4 vCPUs (AMD EPYC), summing to 2.2 min.", "Our DFT code, r²SCAN single point, 2 runs (16 atoms, spin-polarised): 19 s (128 k-points, light settings) and 39 s (320 k-points) on 16 vCPUs (AMD EPYC).", "Our DFT code, r²SCAN relaxation, 2 runs (8 atoms, 294 k-points, spin-polarised, 7 steps): 32 to 38 s each on 16 vCPUs (AMD EPYC).", "Our DFT code, r²SCAN single point, 2 runs (16 atoms, 128 k-points, spin-polarised, light settings): 2.6 to 3.1 min each on 4 vCPUs (AMD EPYC).", "Our DFT code, r²SCAN single point (16 atoms, 128 k-points, spin-polarised, light settings): 1.7 min on 16 vCPUs (AMD EPYC).", "Our DFT code, r²SCAN single point with band energies (8 atoms, 640 k-points, bands at 160 k-points, spin-polarised): 28 s on 16 vCPUs (AMD EPYC).", "Our DFT code, r²SCAN single point with density of states, 2 runs (8 atoms, 245 k-points, 1,960-point k-mesh for the density of states, spin-polarised): 13 to 18 s each on 16 vCPUs (AMD EPYC).", "Our DFT code, r²SCAN+SOC single point with density of states (8 atoms, 245 k-points, 1,960-point k-mesh for the density of states): 52 s on 16 vCPUs (AMD EPYC).", "Together these used 2.1 vCPU-hours."]}}